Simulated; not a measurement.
{"formula": "Ag3NbS4", "space_group": "P-43m", "property": "point defect", "of": {"defect": "W on Nb's site"}, "method": {"name": "HSE06 supercell at one k-point, with the atoms held where r²SCAN+rVV10 left them after a search in PBEsol, and corrected for its size", "program": "VASP 6.6.1, with our DFT code for the band gap and the permittivities, and pydefect 0.10.1 for the correction"}, "notes": ["Charges from +1 to −1 were calculated, in a supercell of 48 atoms whose images lie 10.4 Å apart. There, at one mean-value k-point, away from Γ, VASP relaxed ten defect structures with PBEsol, and then, with r²SCAN+rVV10, the best at each charge that the defect held. A relaxation stops, often at its first step in the second functional, once it is predicted to gain under 4 meV more in the first or 8 meV in the second, and that gain is counted. One that runs out of steps may have up to 50 meV left. The size correction (after Kumagai and Oba) uses a static permittivity of 5.2.", "Where W has a partly filled d or f shell, its levels are less sure, since its structures and spins come from semilocal functionals, and a hybrid too can misplace such a shell.", "Each charge's spin was chosen at a k-point that splits degenerate levels, and in PBEsol unless another came close there, so a higher one may be the true one. Only the nearest neighbours are listed, so longer bonds may be left out.", "Spin–orbit coupling is left out, though it is strong in the 5d shell of W, so any level or spin that involves that shell is less sure.", "The remaining notes are on the crystal's structure and ground state.", "r²SCAN+rVV10 puts Cu's and Ag's filled d levels too high, so such a compound's gap is typically 0.6 to 1.1 eV too narrow, and can close."], "caution": "Some of these results are doubtful; see the notes after them.", "values": {"host_band_gap_eV": 2.56, "stable_charges": [1, 0, -1], "transition_levels": [{"charges": "+1/0", "above_valence_band_eV": 1.19, "below_conduction_band_eV": 1.37}, {"charges": "0/-1", "above_valence_band_eV": 2.45, "below_conduction_band_eV": 0.1}]}, "structure": {"cell": {"a": 5.988}, "sites": [["Ag", "3c", 0, 0.5, 0.5], ["Nb", "1b", 0.5, 0.5, 0.5], ["S", "4e", 0.2741, 0.2741, 0.2741]], "relaxed_in": "r²SCAN+rVV10", "starting_structure": "a calculated one, made by putting other elements into a structure from the Materials Project or the Crystallography Open Database and relaxing it with the learned potential PET-OMat"}, "ground_state": {"method": "r²SCAN+rVV10", "program": "our DFT code", "energy_above_hull_meV_per_atom": 41, "magnetic_order": "none"}, "notes_on_the_results": {"notes": ["VASP then ran HSE06 on three of the defect's structures and on the perfect cell, with the atoms held. Those are the states that were stable in r²SCAN or might become so, with any other spin that lay lowest in PBEsol but that neither of the two could hold, and the hybrid hasn't tested any other charge. The valence-band top is the perfect cell's highest level, moved by r²SCAN's step from its k-point to the true top, and the gap of 2.6 eV is HSE06's by our DFT code.", "As the Fermi level rises through the gap, the defect's charge goes from +1 to 0, then −1. (+1/0) lies 1.19 eV above the valence-band top and 1.37 eV below the conduction-band bottom. (0/−1) lies 2.45 eV above the valence-band top and 0.10 eV below the conduction-band bottom.", "Counting from the valence-band top, the study from r²SCAN+rVV10's energies, in the same gap, has (+1/0) at 1.28 eV; (0/−1) at 2.29 eV.", "At a charge of +1, it has 4 S at 2.28 Å, where Nb had 4 S at 2.34 Å. At a charge of 0, with one unpaired electron and 86% of the atoms' spin on one W, it has 4 S at 2.31 Å, where Nb had 4 S at 2.34 Å. At a charge of −1, with two unpaired electrons and 84% of the atoms' spin on one W, it has 4 S at 2.34 Å, where Nb had 4 S at 2.34 Å.", "The level (0/−1) lies so near the conduction-band bottom that the charge −1 may not be stable. HSE06 often makes so wide a gap too narrow, by a few tenths of an eV or, in the widest, by over 2 eV, so levels may lie further from one edge or both than is given, and one just inside the true gap may be missed."], "on_the_method": {"known_error": "Twenty donors' levels were 0.13 eV from measured ones on average, but the eight deeper than 0.1 eV were 0.3 off and the worst 1.2."}}, "run_times": {"this_property": ["Our DFT code, r²SCAN single point, 2 runs (8 atoms): 8 s (54 k-points) and 12 s (256 k-points) on 4 vCPUs (AMD EPYC).", "Our DFT code, r²SCAN single point with band energies, 2 runs (8 atoms, 54 k-points): 11 s (bands at 19 k-points) and 13 s (bands at 13 k-points) on 4 vCPUs (AMD EPYC).", "Our DFT code, HSE06 single point with band energies (8 atoms, 54 k-points, bands at 2 k-points): 43 s on 16 vCPUs (AMD EPYC).", "Our DFT code, r²SCAN single point with band energies (8 atoms, 5×5×5 k-mesh, bands at 4 k-points): 6 s on 4 vCPUs (Intel Xeon).", "Our DFT code, r²SCAN DFPT Γ-point phonons, permittivity and Born charges with their ground state (8 atoms, 5×5×5 k-mesh, further k-points of its own for the field's response): 26 s on 16 vCPUs (AMD EPYC).", "pydefect, finite-size charge corrections, 12 runs: 2 to 3 s each on 4 vCPUs (AMD EPYC), summing to 31 s.", "Its runs, timed or not, include those on the perfect crystal, and the semilocal search for the defect's structures."]}}